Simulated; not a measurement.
{"formula": "PdSbAs2", "space_group": "C2/m", "property": "plasma frequency and Fermi velocity", "method": {"name": "r²SCAN", "program": "The DFT code and BoltzTraP2 26.3.1", "known_error": "In our tests on 28 metals, its plasma frequencies missed the measured ones by 13% in the median and were mostly too high, most of all in the magnets Fe and FeSn, at 1.7 and 2.6 times the measured."}, "notes": ["BoltzTraP2 interpolated the bands from 1825 irreducible k-points. The sums over the Fermi surface are at 300 K, without spin–orbit coupling. The plasma frequency is Drude's, unscreened. All electrons are taken to have one mean free path λ, which isn't calculated. Correlations that make electrons heavier are left out."], "values": {"plasma_frequency_eV": 6.14, "rms_fermi_velocity_1e5_m_per_s": 9.44, "resistivity_times_mean_free_path_1e-16_ohm_m2": 13.0, "lowest_plasma_frequency_eV": 5.22, "highest_plasma_frequency_eV": 6.69, "resistivity_times_mean_free_path_along_best_axis_1e-16_ohm_m2": 11.3, "resistivity_times_mean_free_path_along_worst_axis_1e-16_ohm_m2": 16.4}, "structure": {"cell": {"a": 11.448, "b": 3.627, "c": 4.266, "beta": 109.23}, "sites": [["Pd", "2a", 0, 0, 0], ["Sb", "2d", 0, 0.5, 0.5], ["As", "4i", 0.232, 0, 0.1727]], "relaxed_in": "r²SCAN", "starting_structure": "a calculated one from the Alexandria database"}, "ground_state": {"method": "r²SCAN", "program": "dft", "energy_above_hull_meV_per_atom": 92, "magnetic_order": "none"}, "notes_on_the_results": {"notes": ["The plasma frequency is 6.69 eV along b, 6.41 at 7° from the normal to the ab plane and 5.22 at 7° from a, with a root mean square of 6.14. On their own k-mesh, these sums have 0.34 states per eV and atom at the Fermi level.", "The resistivity times λ is 11.3 × 10⁻¹⁶ Ω m² along b, 12.4 at 9° from the normal to the ab plane and 16.4 at 9° from a, with a harmonic mean of 13.0."]}, "run_times": {"this_property": ["r²SCAN single point with band energies, 3 runs (4 atoms, 540 k-points): from 26 s to 36 s (both of those: bands at 320 k-points) on 4 vCPUs (Intel Xeon), summing to 90 s.", "r²SCAN single point with band energies, 2 runs (4 atoms, 540 k-points): 11 s (bands at 684 k-points) and 15 s (bands at 1,825 k-points) on 16 vCPUs (AMD EPYC).", "BoltzTraP2, band interpolation and Boltzmann transport, 3 runs (4 atoms, 3 bands): from 7 s (684 irreducible k-points) to 23 s (1,825 irreducible k-points) on 4 vCPUs (AMD EPYC), summing to 38 s.", "Together these used 15 vCPU-minutes."]}}